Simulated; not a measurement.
{"formula": "Sc5Sn3Si", "space_group": "P6_3/mcm", "property": "Mössbauer parameters", "of": {"nucleus": "119Sn"}, "method": {"name": "r²SCAN", "program": "dft", "known_error": "In our tests its isomer shifts missed 27 measured ones by 0.12 mm/s on average, and its splittings were typically a quarter off, and too large for tin(II)."}, "notes": ["The parameters are for atoms at rest. Velocities are for the γ ray of 23.87 keV. The splitting has the sign of eQVzz, for the excited level's tabulated quadrupole moment Q of −132 mb (Stone, IAEA, INDC(NDS)-0833, 2021).", "The hyperfine field rests on the calculated magnetic order, leaves out its orbital and dipolar parts, and isn't given as a value. At Sb in Pd₂MnSb it was 15% too large (Phys. Rev. C 13, OSTI 7362589).", "The isomer shift is against CaSnO₃ or SnO₂, from the density at the nucleus by a straight line that is fitted to the measured shifts of 27 sites. How well it ranks similar crystals hasn't been tested.", "Spin–orbit coupling is left out, which can move the gradients at and beside Sn. In our tests it moved some heavy elements' by next to nothing, and Bi's in Bi₂Se₃ by over half.", "The gradients are those of the magnetic state, whose order, uneven filling of the orbitals or slight distortion can give a site a gradient or an asymmetry that the structure's symmetry forbids.", "Where the asymmetry is near 1, the signs and Vzz's axis say little.", "A range runs over a site's atoms, which the magnetic state makes differ."], "caution": "The crystal's structure or ground state is in some doubt; see the notes after the results.", "structure": {"cell": {"a": 8.688, "c": 6.027}, "sites": [["Sc", "4d", "1/3", "2/3", 0], ["Sc", "6g", 0.2516, 0, 0.25], ["Sn", "6g", 0.6063, 0, 0.25], ["Si", "2b", 0, 0, 0]], "relaxed_in": "r²SCAN", "starting_structure": "a guess, made by putting other elements into another crystal's structure, and relaxing or resizing it with learned potentials"}, "values": {"sites": {"Sn": {"isomer_shift_mm_per_s": 1.84, "quadrupole_splitting_mm_per_s": -0.96, "Vzz_1e21_V_per_m2": 10.1, "asymmetry": {"from": 0.94, "to": 0.97}, "Vzz_axis": "along c", "contact_hyperfine_field_T": null}}}, "ground_state": {"method": "r²SCAN", "program": "dft", "energy_above_hull_meV_per_atom": 0, "magnetic_order": "antiferromagnetic"}, "notes_on_the_results": {"notes": ["At Sn the calculation gives a contact hyperfine field of size 0.4 to 4.4 T.", "By Löwdin's projections, Sn's valence shell holds 1.44 s and 3.35 p electrons, of which the p orbital along the axis of Vzz holds 1.04 electrons, and the two across it 1.16 each on average. These counts move charge from anions to cations, so they compare only between sites with like neighbours, and to about 0.03 electron. In our tests an imbalance of under 0.2 electron followed the gradient poorly. In a few test crystals an s electron was worth about +3.6 mm/s of shift, and a p electron −0.4.", "The remaining notes are on the crystal's structure and ground state.", "DFT often gives a metal weak moments that the real one lacks, so this one's may not be real."]}, "run_times": {"this_property": ["r²SCAN single point with electric field gradients, 2 runs (36 atoms, spin-polarised): 80 s (105 k-points) and 1.7 min (140 k-points) on 16 vCPUs (AMD EPYC).", "r²SCAN single point (36 atoms, 144 k-points, spin-polarised): 2.8 min on 16 vCPUs (AMD EPYC).", "Together these used 94 vCPU-minutes."]}}